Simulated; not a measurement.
{"formula": "CuAgAu2", "space_group": "Pmm2", "property": "band gap", "method": {"name": "HSE06, without phonons or spin–orbit coupling", "program": "dft", "known_error": "In our tests HSE06 closed several narrow gaps, of up to 0.3 eV, and an optical one of 0.75 eV. A zero can also be false where the real crystal has a lower symmetry."}, "structure": {"cell": {"a": 2.828, "b": 4.67, "c": 4.875}, "sites": [["Cu", "1a", 0, 0, 0], ["Ag", "1b", 0, 0.5, 0.3448], ["Au", "1c", 0.5, 0, 0.5031], ["Au", "1d", 0.5, 0.5, 0.8562]], "relaxed_in": "r²SCAN", "starting_structure": "a calculated one from the Alexandria database"}, "values": {"band_gap_eV": 0.0, "band_gap_with_spin_orbit_eV": null}, "ground_state": {"method": "r²SCAN", "program": "dft", "energy_above_hull_meV_per_atom": 58, "band_gap_eV": 0.0, "band_gap_with_spin_orbit_eV": 0.0, "magnetic_order": "none"}, "notes_on_the_results": {"notes": ["HSE06 with spin–orbit coupling wasn't run, since so plain a metal would have no gap with it either.", "The remaining notes are on the crystal's structure and ground state.", "The crystal lies 58 meV per atom above another structure of this formula, one from Alexandria in space group P4/mmm."]}, "run_times": {"this_property": ["HSE06 single point with band energies (4 atoms, 250 k-points, bands at 5 k-points): 19 s on 16 vCPUs (Intel Xeon)."]}}